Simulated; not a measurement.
{"reaction": "[GeF₂(OH)₃]⁻ + 2 H⁺ + 2 e⁻ ⇌ [GeF₂(OH)]⁻ + 2 H₂O", "what": "Reduction of Ge(IV) with 2 × fluoride, at a net charge of −1, to Ge(II), with a proton for each electron", "ligand": {"name": "fluoride", "as_a_neutral_molecule": "HF", "SMILES_without_its_movable_protons,_and_with_its_donors_numbered": "[F-:1]"}, "about": "An equilibrium in water at 25 °C and infinite dilution, of the sort that decides what wet etches, cleans and polishes dissolve and keep in solution. A complex here has one central atom, and is given in its lowest form found, with whatever number of bound waters that has. Ions and ligands are crossed to fill series, so many of these species would really precipitate, polymerise or react further, or form too slowly to be seen, and none of that is considered.", "series": ["Reduction of M(IV) with 2 × fluoride, at a net charge of −1, to M(II), with a proton for each electron", "Reduction of Ge(IV) with 2 × L, at a net charge of −1, to Ge(II), with a proton for each electron", "Reduction of Ge(IV) with n × fluoride, at a net charge of −1, to Ge(II), with a proton for each electron", "Reduction of Ge(IV) with 2 × fluoride, at a net charge of q, to Ge(II), with a proton for each electron"], "method": {"solvent": "There are two models of the water, both inside a continuum. The fuller one gives each solute 12 explicit outer waters, beyond any that are bound to its centre. The other has no outer waters. The continuum has no hydrogen bonds, and hydrates small or highly charged ions too weakly, so without outer waters a reaction that neutralises charge is often too favourable by many powers of ten.", "structures": "The learned potential OrbMol-v2, with a cheap continuum and corrections from DFT, searched the number of bound waters, the donors, the protons' places, the shape and the conformation. The lowest forms were then relaxed in B3LYP-D4 by PySCF, in C-PCM water with SMD's radii, with def2-SVP on H to F, def2-TZVP on heavier atoms (less the main groups' f functions), and diffuse functions on N, chalcogens and halogens. They were ranked by their free energy in ωB97M-V, the main method, less 8 kJ/mol for each bound water, which is our estimate of its gain from outer waters. The lowest was given outer waters, as were any close second and any likely form with one or two more bound waters, which may last only among outer ones. The lowest of those was then taken, by that method and the potential's vibrations, or by DFT's own where those were in doubt. It's used in every method. The model with no outer waters uses the form from which that cluster was begun, which needn't be its own lowest. Except under its clusters, a species is described below as it is with no outer waters.", "outer_waters": "The learned potential searched about 250 arrangements of the outer waters on that form, and B3LYP-D4 relaxed the whole of the likeliest cluster in which the solute keeps its protons and ligands. Its vibrations are from one-sided differences of DFT's forces, less the potential's estimate of their anharmonic error. A solute X has the chemical potential of X(H₂O)₁₂, less that of (H₂O)₁₂ at a twelfth of the liquid's concentration. One minimum so stands for the liquid's many arrangements. Bound waters may come off as it relaxes, which leaves more than 12 outer ones, and those further ones are subtracted at water's own chemical potential. The solute's conformation isn't searched again among the waters, so it may keep an inner hydrogen bond that they would really open. A free ligand, or an ion with only water's ligands, usually has the mean of two or three independent searches. Any CCSD(T) value with outer waters is ωB97M-V's, plus what CCSD(T) changes in the reaction without them, in which each proton is for this counted as H₃O⁺ less H₂O. There is none if a species has another form among the waters.", "free_energies": "All methods share the terms for nuclear motion: a rigid rotor with B3LYP-D4's unscaled harmonic vibrations, from differences of its forces, with Grimme's free-rotor entropy for modes under about 100 cm⁻¹. Small imaginary wavenumbers, which waters' nearly free turns often give, count as real. The terms include the spin's multiplicity and the symmetry number, which for a complex and its clusters is that of its donors on the nearest ideal polyhedron, halved if it's chiral and its ligand isn't. A linear complex has the whole molecule's, if that is larger. Other forms, conformers and orbital degeneracy aren't counted. Solutes are at 1 mol/L, and water is the pure liquid.", "energies": "Final energies are single points by PySCF, in the def2-TZVPD basis with density fitting, in SMD's continuum of water at 25 °C, with SMD18's radii for Br and I and at least 2 Å for each metal. Elements past Kr have def2's scalar-relativistic core potentials, and there is no other relativity, no spin–orbit coupling and no counterpoise correction. The second continuum is C-PCM, with 1.2 times the van der Waals radii (1.32 Å for H, and at least 2.4 Å for metals) and no surface tensions. The values in a vacuum are on the same structures. There most ions with two or more negative charges don't bind their last electrons, which only the basis holds in. CCSD(T) is a composite estimate of its basis limit in a vacuum, with ωB97M-V's solvation energy added: Hartree–Fock in quadruple zeta, MP2's correlation extrapolated from triple and quadruple zeta (both by PySCF), and Psi4's DLPNO-CCSD(T) less its local MP2 in triple zeta, with its normal cut-offs, but for a tight one on pairs and looser ones on triples. The bases are jun-cc-pV(n+d)Z for H, B to F and Al to Cl, cc-pwCVnZ for the d block, and aug-cc-pwCVnZ less its highest diffuse shell for the heavier p block, with core potentials from Cu on. The d block's outer cores and the heavier p block's d shells are correlated, and other cores are frozen. On 14 small reactions of ours, the local approximation was 0.014 eV (0.6% of their mean size) from canonical CCSD(T) on average, and at most 0.04 eV (3%), and bound every complex a little too weakly.", "water": "With outer waters, a water molecule's chemical potential is the step from (H₂O)₁₂ to (H₂O)₁₃, by the means of about 16 searches of each. Without them, it's that of one molecule in the continuum, at 55.34 mol/L.", "electrons": "The electron is at the standard hydrogen electrode, with H₂ gas at 1 bar calculated in the same method.", "properties": "Charges, spins and Wiberg's bond orders are of ωB97M-V's orbitals in SMD, in intrinsic atomic orbitals that are built on the free atoms' Hartree–Fock orbitals. The frontier levels are that calculation's too, where the lowest empty one is often a diffuse state, and the dipole is about the centre of mass.", "tests": "Of 464 species that were searched again with twice the starts, 13 came out over 14 kJ/mol lower with outer waters, which is 2.5 powers of ten in a constant, and 13 as much higher. The largest fall was 25 kJ/mol. Of 925 searches of outer waters on ions that had several, 1 ended over 25 kJ/mol above their middle one, or the lower of two. Such a stray is left out, but wouldn't be noticed in a complex with a ligand, which nearly always has only one. In 189 reactions with no outer waters, ωB97M-V/def2-QZVPPD was 2.9 kJ/mol from the main method on average (4.2% of their free energies' mean size). In 189 reactions with no outer waters, ωB97M-V by Psi4 was 0.9 kJ/mol from the main method on average (1.3% of their free energies' mean size).", "runs": "The runs below include those on rival forms, whose warnings needn't apply to the forms that are used."}, "results": [{"model": "with 12 outer waters", "equation": "[GeF₂(OH)₃]⁻ + 2 H⁺ + 2 e⁻ ⇌ [GeF₂(OH)]⁻ + 2 H₂O", "known_error": "Against 76 potentials that were measured, or follow from measured constants, ωB97M-V's values with 12 outer waters were 0.20 V off on average (34% of their mean size), with a mean error of +0.12. The other methods' average misses were: PBE0-D3(BJ) 0.19, r²SCAN-D4 0.31, CCSD(T) 0.08 (on 12). Between like-charged cases that differ only in the ion or the ligand, the 104 changes were off by 35% of their measured mean size, and 96% of the 83 of 0.2 V or more had the right sign. Within one oxidation state, the 46 changes were off by 14% of their measured mean size, and 100% of the 35 of 0.2 V or more had the right sign. The check of ωB97M-V, whose marks were 0.3 V, 50% and 85%, was passed. For the 6 with this case's charges, the mean error was +0.17, with a standard deviation of 0.39. Too few have this ion or this ligand to give an error for those.", "scatter": "Independent searches of one solute's outer waters scatter by about 6 kJ/mol, which here is a standard deviation of about 0.04 in the value.", "standard potential against the hydrogen electrode, in V": {"ωB97M-V": -0.21, "PBE0-D3(BJ)": -0.13, "r²SCAN-D4": -0.26, "CCSD(T)": -0.16}, "agreement": "The 4 methods agree in sign, and span 0.13, or 62% of ωB97M-V's value. They share the structures and the model of the water, whose errors aren't in that spread."}, {"model": "with no outer waters", "equation": "[GeF₂(OH)₃]⁻ + 2 H⁺ + 2 e⁻ ⇌ [GeF₂(OH)]⁻ + 2 H₂O", "known_error": "Against 76 potentials that were measured, or follow from measured constants, ωB97M-V's values with no outer waters were 0.47 V off on average (83% of their mean size), with a mean error of +0.43. The other methods' average misses were: PBE0-D3(BJ) 0.36, r²SCAN-D4 0.27, LC-ωPBE-D3(BJ) 0.44, CCSD(T) 0.29 (on 12). Between like-charged cases that differ only in the ion or the ligand, the 104 changes were off by 29% of their measured mean size, and 99% of the 83 of 0.2 V or more had the right sign. Within one oxidation state, the 46 changes were off by 18% of their measured mean size, and 100% of the 35 of 0.2 V or more had the right sign. The check of ωB97M-V, whose marks were 0.3 V, 50% and 85%, was missed. For the 6 with this case's charges, the mean error was +0.29, with a standard deviation of 0.45. Too few have this ion or this ligand to give an error for those.", "standard potential against the hydrogen electrode, in V": {"ωB97M-V": -0.14, "PBE0-D3(BJ)": -0.13, "r²SCAN-D4": -0.26, "LC-ωPBE-D3(BJ)": -0.23, "CCSD(T)": -0.09}, "agreement": "The 5 methods agree in sign, and span 0.17, or 121% of ωB97M-V's value. They share the structures and the model of the water, whose errors aren't in that spread.", "in_another_continuum": {"ωB97M-V in C-PCM": -0.16}}], "change_per_unit_of_pH_V": -0.059, "free_energy's_parts_kJ_per_mol, with H₂ as the reductant": {"ωB97M-V energy in a vacuum": 102.0, "ωB97M-V SMD solvation": -57.1, "B3LYP-D4 nuclear motion, with spin and symmetry": -18.3, "total with no outer waters": 26.6, "ωB97M-V change to the model with outer waters": 13.1, "total with 12 outer waters": 39.8}, "species": [{"species": "[GeF₂(OH)₃]⁻", "spin": "singlet", "coordination_number": 5, "shape": "trigonal bipyramidal", "opposite_each_other": ["F and F"], "bonds_to_the_centre": [{"donor": "F", "B3LYP-D4_lengths_Å": [1.838, 1.884], "ωB97M-V_bond_orders": [0.49, 0.46]}, {"donor": "OH", "B3LYP-D4_lengths_Å": [1.803, 1.803, 1.803], "ωB97M-V_bond_orders": [0.72, 0.72, 0.72]}], "ωB97M-V_charges_e": {"Ge": 1.8, "F, on average": -0.66, "OH, on average": -0.49}, "most_positive_proton": {"on": "O", "ωB97M-V_charge_e": 0.404, "B3LYP-D4_bond_length_Å": 0.97}, "ωB97M-V_levels_eV": {"highest filled": -11.155, "lowest empty": 0.703}, "ωB97M-V_dipole_D": 5.33, "ωB97M-V_SMD_solvation_energy_kJ_per_mol": -270.7, "CCSD_T1_diagnostic": 0.0134, "B3LYP-D4_zero_point_energy_kJ_per_mol": 118.9, "symmetry_number": 6, "searched": {"relaxations by the learned potential": 264, "constitutions ranked by DFT": 7, "forms that DFT began to relax": 4}, "B3LYP-D4_harmonic_wavenumbers_cm⁻¹": "144 146 267 269 269 298 298 340 353 360 440 533 632 666 666 934 936 969 3788 3788 3790", "B3LYP-D4_atoms_Å": "Ge 0.000 0.000 0.000; F 1.340 0.387 1.267; F -1.306 -0.377 -1.237; O -1.070 1.257 0.724; O -0.088 -1.702 0.586; O 1.120 0.435 -1.344; H -0.617 1.662 1.481; H 0.558 -1.827 1.299; H 1.974 0.706 -0.974", "its_clusters_with_outer_waters": [{"hydrogen_bonds_given_to_the_outer_waters": 2, "hydrogen_bonds_taken_from_them": 5, "ωB97M-V_charge_on_them_e": -0.18, "B3LYP-D4_bonds_to_the_centre_Å": {"F": [1.855, 1.896], "OH": [1.79, 1.794, 1.802]}, "ωB97M-V_chemical_potential_less_that_with_no_outer_waters_kJ_per_mol": 12.6}], "the_first_cluster's_B3LYP-D4_atoms_Å": "Ge 0.000 0.000 0.000; F 1.413 0.266 1.236; F -1.486 -0.179 -1.096; O -1.133 0.638 1.248; O 0.352 -1.756 -0.092; O 0.781 1.083 -1.192; H -0.633 0.889 2.041; H 1.332 -1.890 -0.114; H 1.771 1.035 -1.121; O 5.121 1.604 0.808; H 6.041 1.324 0.686; H 4.736 0.956 1.450; O 4.480 0.650 -3.736; H 4.477 1.507 -4.189; H 3.732 0.136 -4.147; O -0.340 -3.280 -2.264; H -0.987 -2.739 -2.774; H -0.162 -2.736 -1.456; O 3.472 0.689 -1.199; H 4.107 1.084 -0.555; H 3.886 0.753 -2.095; O -1.303 -5.772 -1.624; H -0.952 -4.879 -1.862; H -0.726 -6.395 -2.090; O 2.388 -0.772 -4.699; H 2.340 -1.575 -4.124; H 1.626 -0.209 -4.421; O -2.115 -1.464 -3.391; H -1.960 -0.924 -2.586; H -3.038 -1.752 -3.326; O 3.051 -1.926 -0.610; H 3.269 -0.973 -0.795; H 3.732 -2.241 0.001; O 3.797 -0.218 2.365; H 3.704 0.004 3.303; H 2.901 -0.089 1.980; O 2.303 -2.999 -3.075; H 2.662 -2.683 -2.216; H 1.347 -3.146 -2.884; O 0.322 0.883 -3.868; H 0.472 1.776 -4.212; H 0.447 0.964 -2.888; O -2.916 2.597 0.419; H -2.281 1.915 0.738; H -3.109 3.135 1.201"}, {"species": "[GeF₂(OH)]⁻", "spin": "singlet", "coordination_number": 3, "shape": "trigonal pyramidal", "bonds_to_the_centre": [{"donor": "F", "B3LYP-D4_lengths_Å": [1.881, 1.889], "ωB97M-V_bond_orders": [0.55, 0.54]}, {"donor": "OH", "B3LYP-D4_lengths_Å": [1.888], "ωB97M-V_bond_orders": [0.72]}], "ωB97M-V_charges_e": {"Ge": 0.89, "F, on average": -0.66, "OH": -0.56}, "most_positive_proton": {"on": "O", "ωB97M-V_charge_e": 0.383, "B3LYP-D4_bond_length_Å": 0.97}, "ωB97M-V_levels_eV": {"highest filled": -8.677, "lowest empty": 1.378}, "ωB97M-V_dipole_D": 5.32, "ωB97M-V_SMD_solvation_energy_kJ_per_mol": -266.2, "CCSD_T1_diagnostic": 0.0158, "B3LYP-D4_zero_point_energy_kJ_per_mol": 40.9, "symmetry_number": 1, "searched": {"relaxations by the learned potential": 132, "constitutions ranked by DFT": 5, "forms that DFT began to relax": 6}, "B3LYP-D4_harmonic_wavenumbers_cm⁻¹": "101 212 239 266 437 462 522 820 3787", "B3LYP-D4_atoms_Å": "Ge 0.000 0.000 0.000; F -1.548 -0.817 0.688; F -0.855 1.684 -0.012; O 0.701 0.231 1.738; H 1.671 0.235 1.701", "its_clusters_with_outer_waters": [{"hydrogen_bonds_given_to_the_outer_waters": 1, "hydrogen_bonds_taken_from_them": 4, "ωB97M-V_charge_on_them_e": -0.21, "B3LYP-D4_bonds_to_the_centre_Å": {"F": [1.899, 1.9], "OH": [1.889]}, "ωB97M-V_chemical_potential_less_that_with_no_outer_waters_kJ_per_mol": 7.7}], "the_first_cluster's_B3LYP-D4_atoms_Å": "Ge 0.000 0.000 0.000; F -1.787 -0.325 0.558; F -0.614 1.421 -1.100; O 0.377 1.146 1.454; H 1.259 0.900 1.841; O -0.541 -1.066 4.952; H -0.767 -0.955 5.888; H -0.832 -0.223 4.513; O -1.567 3.861 -0.420; H -1.330 2.965 -0.747; H -0.860 4.030 0.247; O 3.809 2.781 3.731; H 3.498 2.905 4.641; H 3.439 3.550 3.218; O 2.791 0.470 2.549; H 2.586 -0.173 3.269; H 3.149 1.267 3.002; O -3.500 3.628 1.465; H -2.867 3.730 0.703; H -4.290 4.138 1.229; O -1.650 3.979 3.565; H -2.383 3.971 2.912; H -1.501 3.023 3.748; O 2.135 -1.382 4.498; H 1.174 -1.263 4.711; H 2.599 -1.205 5.330; O 6.549 2.478 3.477; H 5.582 2.633 3.588; H 6.957 3.339 3.654; O 2.800 4.769 2.212; H 2.701 5.617 2.673; H 1.873 4.480 1.997; O 0.327 3.861 1.608; H -0.312 4.004 2.348; H 0.376 2.871 1.526; O -1.254 1.202 3.640; H -0.648 1.176 2.852; H -2.146 1.060 3.240; O -3.572 0.928 2.154; H -3.625 1.867 1.861; H -3.005 0.485 1.486"}], "run_times": ["a search by a learned potential (OrbMol-v2, with a cheap continuum), with single points by B3LYP-D4 in C-PCM water in PySCF, 2 runs (3 to 9 atoms): 18 to 58 s each on 8 vCPUs (AMD EPYC).", "relaxation of the likeliest forms by B3LYP-D4 in C-PCM water, in PySCF, 3 runs (3 to 9 atoms): 17 to 128 s each on 4 vCPUs (AMD EPYC).", "a search by a learned potential (OrbMol-v2, with a cheap continuum), with single points and forces by B3LYP-D4 in C-PCM water in PySCF, 2 runs (8 to 12 atoms): 85 to 105 s each on 8 vCPUs (AMD EPYC).", "vibrations by B3LYP-D4 in C-PCM water, in PySCF, 4 runs (2 to 9 atoms): 5 to 122 s each on 4 vCPUs (AMD EPYC).", "def2-TZVPD single points in PySCF, in four functionals in SMD water, and in ωB97M-V also in C-PCM and a vacuum, 6 runs (2 to 9 atoms): 5 to 130 s each on 4 vCPUs (AMD EPYC).", "a search for forms with more bound waters by a learned potential (OrbMol-v2, with a cheap continuum), with single points by B3LYP-D4 in C-PCM water in PySCF, 2 runs (8 to 12 atoms): 26 to 34 s each on 8 vCPUs (AMD EPYC, Intel Xeon).", "a search of outer waters by a learned potential (OrbMol-v2, with a cheap continuum), 2 runs (41 to 45 atoms): 378 to 653 s each on 32 vCPUs (AMD EPYC, Intel Xeon).", "relaxation with outer waters by B3LYP-D4 in C-PCM water, in PySCF, 2 runs (41 to 45 atoms): 572 to 584 s each on 16 vCPUs (AMD EPYC, Intel Xeon).", "vibrations with outer waters by B3LYP-D4 in C-PCM water, in PySCF, 2 runs (41 to 45 atoms): 1,658 to 2,164 s each on 32 vCPUs (AMD EPYC).", "def2-TZVPD single points in PySCF, in three functionals in SMD water, 2 runs (41 to 45 atoms): 479 to 729 s each on 16 vCPUs (AMD EPYC).", "relaxation by B3LYP-D4 in C-PCM water, in PySCF (2 atoms): 17 s on 4 vCPUs (AMD EPYC)."]}